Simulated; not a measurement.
{"formula": "Rb4K2Fe2O5", "space_group": "C2/m", "property": "magnetic ordering temperature, exchange couplings and magnons", "method": {"name": "r²SCAN linear response, with a classical Monte Carlo", "program": "The DFT code and UppASD 6.0.2", "known_error": "On insulators it came within a fifth of the measured ordering temperature for 10 of 16 in our first test, but within a quarter for only 3 of 11 in a second, where it gave 0.5 to 5 times the measured one."}, "notes": ["The spins are turned slightly, with all the electrons free to relax, and the energy is mapped on E = −Σ J e·e over pairs of unit vectors, so a positive J favours parallel spins.", "The magnons are from linear spin-wave theory without anisotropy.", "The response is on a k-mesh of 45 points, with 272 empty bands and a smearing of 0.05 eV.", "The response leaves out the U with which the crystal was relaxed.", "The Curie–Weiss temperature is much rougher than an ordering temperature, and can have the wrong sign where couplings compete.", "A coupling's neighbours are the number of such pairs that an atom of its first site has, on average.", "With the same couplings, quantum spins S would have mean-field and Curie–Weiss temperatures (S + 1)/S times as large as these classical ones.", "For Cr, Mn, Fe and Ni, r²SCAN's couplings are about 1.1 to 1.7 times too strong (judging by Alaei et al., arXiv:2504.15764). Classical spins order too low, which partly hides that in the temperature.", "An element's sites are numbered as they come in the structure.", "The remaining notes are on the crystal's structure and ground state.", "In our tests on oxides, the gap in r²SCAN with a U missed measured ones by 0.5 eV on average, and was about as often too wide as too narrow.", "r²SCAN+U can choose the wrong magnetic order, or give one to a crystal that really has none."], "caution": "Some of these results are doubtful; see the notes after them.", "structure": {"cell": {"a": 6.903, "b": 11.776, "c": 6.854, "beta": 90.56}, "sites": [["Rb", "4g", 0, 0.2421, 0], ["Rb", "4i", 0.3336, 0, 0.6815], ["K", "4h", 0, 0.2213, 0.5], ["Fe", "4i", 0.1978, 0, 0.195], ["O", "2a", 0, 0, 0], ["O", "8j", 0.2048, 0.3626, 0.712]], "relaxed_in": "r²SCAN+U (U = 2.5 eV on Fe)", "starting_structure": "a calculated one from the Open Quantum Materials Database"}, "values": {"neel_temperature_K": 45, "mean_field_temperature_K": 396, "curie_weiss_temperature_K": -399, "model_keeps_the_order": true, "magnon_bandwidth_meV": 29, "fastest_magnon_speed_km_per_s": 14, "slowest_magnon_speed_km_per_s": 3.1, "mean_spins_with_what_they_induce_μB": {"Fe": 3.91}, "chief_couplings": [{"pair": "Fe–Fe", "distance_Å": 3.8, "neighbours": 1, "spins": "opposed", "J_meV": -92.5}, {"pair": "Fe–Fe", "distance_Å": 4.98, "neighbours": 1, "spins": "opposed", "J_meV": -3.9}, {"pair": "Fe–Fe", "distance_Å": 5.02, "neighbours": 1, "spins": "opposed", "J_meV": -5.2}, {"pair": "Fe–Fe", "distance_Å": 7.25, "neighbours": 2, "spins": "parallel", "J_meV": 0.13}]}, "ground_state": {"method": "r²SCAN+U", "program": "dft", "energy_above_hull_meV_per_atom": 0, "magnetic_order": "antiferromagnetic"}, "notes_on_the_results": {"notes": ["In this calculation it is an insulator. The moment on O2 (0.16 μB) counts as induced, and not as a spin.", "All of one atom's couplings add up to: Fe +102 meV. In such a sum each counts as positive where it favours this order. The model fades them out between 7 and 14 Å, and each sum is of the faded ones, though the chief couplings are given whole. In the model, parallel spins lie 103 meV per spin above this order, with the structure held.", "In the model this order is stable against every small turn, so no spiral, canting or other order lies lower.", "In one direction its order has next to no stiffness, since its layers or chains are hardly coupled or since couplings cancel, and a lone layer or chain of such spins never quite orders. So the Monte Carlo's figure is only an estimate: the temperature at which the order spreads across the finite sample that was simulated, or across one of its layers. Whether and where the real crystal orders would depend on its anisotropy and on quantum fluctuations, which are left out."]}, "run_times": {"this_property": ["r²SCAN single point (26 atoms, 36 k-points, spin-polarised, light settings): 23 s on 16 vCPUs (AMD EPYC).", "r²SCAN single point with exchange couplings (26 atoms, 45 k-points, spin-polarised): 5.0 min on 16 vCPUs (AMD EPYC).", "UppASD, classical Heisenberg Monte Carlo temperature scan with the model's ground state and spin waves (4 spins and 178 couplings per cell, supercells of some thousands of spins): 48 s on 16 vCPUs (AMD EPYC).", "Together these used 1.7 vCPU-hours."]}}